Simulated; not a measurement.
{"formula": "HfTaN", "space_group": "P3m1", "property": "optical response and colour of a metal", "method": {"name": "r²SCAN", "program": "dft", "known_error": "In our tests on 21 metals, its reflectance near 633 nm missed the measured one by 4 percentage points in the median, but by 19 to 28 in copper, TiN and AuAl₂, and in an earlier test by 38 in VN."}, "notes": ["The spectrum is that of independent particles, without local fields or spin–orbit coupling. The free electrons' damping isn't calculated, but taken as 0.1 eV. The transitions between bands are smeared by 0.1 eV, and their lifetimes, which would smooth peaks and dips, are left out.", "A reflectance is a flat surface's at normal incidence, and the colour is that of its mirror reflection in daylight. They and ε are means over polarisations. The film is free-standing and has that mean ε, and the sunlight is AM1.5G. The sphere is far smaller than the wavelength, and a value for a range is a mean over photon energy.", "The lowest plasmon is taken as the first energy at which ε₁ rises through zero with an ε₂ under 2, or under 5 if that zero is sharp. The strongest peak of energy loss can lie far higher. Over 8 eV ε₁ often grazes zero, so the plasmon can be many eV wide, and another zero could have counted. Its energy hasn't been tested against measurement."], "caution": "The crystal's structure or ground state is in some doubt; see the notes after the results.", "values": {"unscreened_plasma_energy_of_free_electrons_eV": 3.59, "least_unscreened_plasma_energy_over_polarisations_eV": 3.29, "polarisation_of_plasmon_and_onset": "along c", "lowest_plasmon_eV": 20.17, "interband_onset_eV": null, "reflectance_percent": {"450 nm": 47, "550 nm": 50, "633 nm": 52, "650 nm": 52}, "permittivity_at_633_nm": {"ε1": 2.3, "ε2": 20}, "interband_ε2": {"0.5 eV": 32, "0.75 eV": 36, "1 eV": 38, "1.25 eV": 31, "1.5 eV": 27, "2 eV": 19, "3 eV": 13, "5 eV": 7.9}, "colour_CIELAB": {"L*": 76, "a*": 0, "b*": 3, "C*": 3}, "sunlight_absorbed_by_an_opaque_piece_percent": 46, "daylight_through_a_10_nm_film_percent": 25, "width_of_hyperbolic_range_eV": 0.0, "absorption_of_a_small_sphere_in_water_um2_per_um3": {"400 to 700 nm": 15, "700 to 1350 nm": 4.8}, "mean_interband_ε2_from_800_to_2500_nm": 34}, "structure": {"cell": {"a": 3.139, "c": 5.014}, "sites": [["Hf", "1a", 0, 0, 0], ["Ta", "1b", "1/3", "2/3", 0.4901], ["N", "1c", "2/3", "1/3", 0.7397]], "relaxed_in": "r²SCAN", "starting_structure": "a calculated one from the Alexandria database"}, "ground_state": {"method": "r²SCAN", "program": "dft", "energy_above_hull_meV_per_atom": 78, "magnetic_order": "none"}, "notes_on_the_results": {"notes": ["The free electrons' plasma energy is 3.59 eV (3.3 across c and 4.1 along c). The plasmon is given for light polarised along c, where the crystal conducts best. That polarisation's ε₁ first rises through zero at 0.52 eV, but with an ε₂ of 41 that is too damped to count as a plasmon. The lowest zero that is sharp, or has little loss, is the plasmon at 20.17 eV.", "Up to 8 eV, the mean ε₂ of the transitions between bands has local peaks of 37 at 0.7 eV and 9.1 at 6.1 eV. For light polarised along c, the ε₂ of the transitions between bands is already over 1 at 0.3 eV, the lowest energy that is looked at, so no onset is given. A clear window, in which it stays under 1 just above the plasmon, is looked for only where the plasmon lies under 5 eV.", "At 633 nm, by axis, ε is 5.0 + 19i across c and −3.1 + 21i along c. Depending on the polarisation, it reflects 49% across c and 57% along c, a contrast of 8 points.", "The absorption of a small sphere of it in water has no strong, clear peak between 0.5 and 5 eV, but rises to 53 μm² per μm³ by 5 eV. The sphere's plasmon needs ε₁ near −3.5 and a small ε₂.", "From 1.49 eV to 4.26 eV, ε₁ is negative for one polarisation and positive for another, and that is the widest of several such stretches. But to count as hyperbolic it has to be larger in size than ε₂ in both, and no such range is 0.05 eV wide. Within that stretch it comes nearest at 3.88 eV, where ε is 1.9 + 10i across c and −1.5 + 8.1i along c.", "The remaining notes are on the crystal's structure and ground state.", "Another structure of this formula, one from Alexandria in space group P4/nmm, lies 31 meV per atom below the crystal."]}, "run_times": {"this_property": ["r²SCAN single point with independent-particle optics (3 atoms, 1,728 k-points, 47 bands, k·p interpolation between the k-points): 36 s on 4 vCPUs (AMD EPYC)."]}}